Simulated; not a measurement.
{"formula": "Au2Sb", "space_group": "C2/m", "property": "relaxed structure and formation energy", "method": {"name": "r²SCAN", "program": "dft", "known_error": "On compounds other than oxides and halides in our tests, it missed measured formation enthalpies by 0.06 eV per atom and volumes by 1.6% on average. Its competing phases and elements may have used any of our builds. Put on one zero, their energies agreed within 0.13 meV per atom in nine of ten, but about one magnetic run in fifty ended in another state."}, "notes": ["A learned potential took the relaxation's first steps, and DFT finished it. No distortion of lower symmetry was looked for, except any that an order of spins or orbitals brings, so the crystal may be unstable against one.", "The values with spin–orbit coupling rest on a further run, with no atom moved. All the others leave it out.", "The hull is built from a list of measured and predicted phases of these elements, in the same method. Most of those were relaxed by a learned potential and then loosely by DFT, which in a few left the potential's cell as it was.", "In our tests the cohesive energies of 22 transition metals missed by 0.4 eV per atom on average, and a compound carries its elements' errors in proportion.", "The states at the Fermi level are averaged over about 0.1 eV.", "A label such as Au1 counts that element's sites, in the structure's order.", "The formation energy is relative to fcc Au and rhombohedral Sb."], "structure": {"cell": {"a": 11.692, "b": 3.853, "c": 6.251, "beta": 111.03}, "sites": [["Au", "4i", 0.0832, 0, 0.3527], ["Au", "4i", 0.3958, 0, 0.2802], ["Sb", "4i", 0.3047, 0, 0.814]], "relaxed_in": "r²SCAN", "before_relaxation": {"source": "a calculated one from the Alexandria database", "space_group": "C2/m", "cell": {"a": 11.586, "b": 3.953, "c": 6.292, "beta": 110.1}, "sites": [["Au", "4i", 0.0844, 0, 0.3588], ["Au", "4i", 0.3947, 0, 0.277], ["Sb", "4i", 0.3034, 0, 0.8113]]}}, "values": {"formation_energy_eV_per_atom": 0.019, "energy_above_hull_meV_per_atom": 49, "cohesive_energy_eV_per_atom": 3.11, "band_gap_eV": 0.0, "states_at_fermi_level_per_eV_per_atom": 0.36, "unenhanced_sommerfeld_coefficient_mJ_per_K2_per_mol_of_atoms": 0.85, "density_g_per_cm3": 13.03, "volume_Å3_per_atom": 21.9, "magnetic_order": "none", "formation_energy_with_spin_orbit_eV_per_atom": 0.024, "band_gap_with_spin_orbit_eV": 0.0, "states_at_fermi_level_with_spin_orbit_per_eV_per_atom": 0.37, "dimensions_of_bonding": 3, "is_polar": false, "nearest_neighbours_Å": {"Au–Sb": 2.72}, "neighbours": {"Au1": "3 Sb (2 at 2.74 and 1 at 3.11 Å) and 5 Au (2 at 2.83, 2 at 2.94 and 1 at 3.12 Å)", "Au2": "3 Sb (1 at 2.72 and 2 at 2.93 Å) and 5 Au (2 at 2.83, 2 at 2.94 and 1 at 2.95 Å)", "Sb": "6 Au at 2.72 to 3.11 Å"}, "shortest_distances_of_other_pairs_Å": {"Sb–Sb": 3.59}, "lowest_mixture_of_other_formulas": [{"formula": "AuSb2", "space_group": "Pa-3", "share_of_atoms": 0.5, "formation_energy_eV_per_atom": -0.059, "structure_is_from": "the Materials Project"}, {"formula": "Au", "share_of_atoms": 0.5}], "energy_above_that_mixture_meV_per_atom": 49}, "notes_on_the_results": {"notes": ["Another structure of this formula, one from Alexandria in space group Pnma, lies 9 meV per atom below the crystal. That structure has a formation energy of 0.010 eV per atom and 22.4 Å³ per atom, and is listed with 12 atoms in its primitive cell. On its own mesh of k-points, that structure's gap is zero in r²SCAN.", "No lower state came from starting with parallel spins."]}, "run_times": {"relaxation_and_ground_state": ["The learned potential PET-MAD, first guess at the structure, which DFT may not use (6 atoms): 10 s on 4 vCPUs (AMD EPYC).", "r²SCAN single point, 5 runs (6 atoms): from 9 s (72 k-points, spin-polarised) to 28 s (784 k-points) on 4 vCPUs (AMD EPYC), summing to 80 s.", "r²SCAN relaxation, 2 runs (6 atoms): 13 s (300 k-points, 9 steps) and 26 s (784 k-points, 8 steps) on 16 vCPUs (AMD EPYC).", "r²SCAN single point with band energies (6 atoms, 360 k-points, bands at 465 k-points): 14 s on 16 vCPUs (AMD EPYC).", "r²SCAN single point with density of states (6 atoms, 240 k-points, 1,920-point k-mesh for the density of states): 9 s on 16 vCPUs (AMD EPYC).", "r²SCAN+SOC single point with density of states (6 atoms, 240 k-points, 1,920-point k-mesh for the density of states): 40 s on 16 vCPUs (AMD EPYC).", "Together these used 33 vCPU-minutes."]}}